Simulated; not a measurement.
{"formula": "HoCu2Ge2", "space_group": "I4/mmm", "property": "electric field gradients and quadrupole couplings", "method": {"name": "r²SCAN", "program": "our DFT code", "known_error": "In our tests on 74 crystals, 83 quadrupole couplings of various elements lay typically 10% from the measured ones, and within 25% four times in five, though small ones can be far off."}, "notes": ["The gradients are for atoms at rest. Vzz is the tensor's principal value of largest size. A coupling is the size of eQVzz/h, for the isotope's tabulated quadrupole moment Q (Stone, IAEA, INDC(NDS)-0833, 2021).", "In our tests on five metals of lanthanides with 4f in the core, each relaxed in both codes, our DFT code's and VASP's gradients at atoms other than the lanthanide and Pt differed by up to a quarter, and small ones and their asymmetries by more.", "Any hyperfine field from the 4f moments of Ho is left out.", "The remaining notes are on the crystal's structure and ground state.", "Ho is calculated as trivalent, with its 4f electrons held in the core, so their moment and levels are left out. Its PAW file is pslibrary's, regenerated with an added f projector that was set by agreement with VASP."], "caution": "Some of these results are doubtful; see the notes after them.", "values": {"sites": {"Ho": {"Vzz_1e21_V_per_m2": null}, "Cu": {"Vzz_1e21_V_per_m2": -0.85, "asymmetry": 0.0, "Vzz_axis": "along c", "isotope": "63Cu", "quadrupole_coupling_size_MHz": 4.54, "highest_NQR_line_MHz": 2.27}, "Ge": {"Vzz_1e21_V_per_m2": 5.47, "asymmetry": 0.0, "isotope": "73Ge", "quadrupole_coupling_size_MHz": 25.9, "highest_NQR_line_MHz": 4.32}}}, "structure": {"cell": {"a": 4.007, "c": 10.257}, "sites": [["Ho", "2a", 0, 0, 0], ["Cu", "4d", 0, 0.5, 0.25], ["Ge", "4e", 0, 0, 0.3813]], "relaxed_in": "r²SCAN", "starting_structure": "a calculated one from the Materials Project"}, "ground_state": {"method": "r²SCAN", "program": "our DFT code", "energy_above_hull_meV_per_atom": 0, "magnetic_order_without_4f_moments": "none"}, "notes_on_the_results": {"notes": ["In 10²¹ V/m², Vzz comes out as +2.73 (asymmetry 0.00) at Ho. That isn't given as a value, since the 4f electrons are frozen as a round shell, which leaves out their own gradient.", "By Löwdin's projections, Cu's d orbitals hold 9.71 electrons, and dxy + dx²−y² − (dxz + dyz)/2 − dz² is +0.03, with z along the axis of Vzz. These counts move charge from anions to cations, so they compare only between sites with like neighbours, and to about 0.03 electron. A positive imbalance makes Vzz more positive, but uneven p orbitals, which aren't counted, often outweigh it.", "At Ge, a coarser mesh of k-points may change the gradient by up to a quarter, or by 0.04 × 10²¹ V/m² where it is small."]}, "run_times": {"this_property": ["Our DFT code, r²SCAN single point with electric field gradients, 2 runs (5 atoms): 19 s (2,304 k-points) and 35 s (4,800 k-points) on 4 vCPUs (AMD EPYC).", "Our DFT code, r²SCAN single point (5 atoms, 1,125 k-points): 16 s on 4 vCPUs (AMD EPYC).", "Together these used 4.7 vCPU-minutes."]}}